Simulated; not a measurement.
{"series": "Ions by the loss of OtBu from B(OtBu)X, in the gas", "what_changes": "the ligand X", "about": "These values are gathered from the members' own records, and the series may have further members that aren't given here. A pair of members is compared in the methods that have both. The methods disagree on it if two put it in opposite orders, each by more than any stated margin, and it's otherwise too close to tell if one is within that margin. Signs are counted likewise. A percentage is null where the mean size is within the margin. Agreement between methods doesn't show that they're right.", "quantities": [{"quantity": "the threshold at 0 K of dissociative attachment, with the electron on what is lost, in eV", "methods_and_checks": ["A threshold is the least energy that an electron has to bring for the parts at rest, with no barrier or resonance calculated, and a negative one means that the step gives out energy. Single points in PySCF, in a triple-zeta basis with diffuse functions (quadruple zeta for CCSD(T)), on ωB97X-D3(BJ) structures, with a shared spin–orbit shift and, unless the value is vertical, zero-point energy. A member may never have been made. Each ion has the lowest form that any start reached. Other isomers weren't searched for, and may lie lower. Thresholds of attachment aren't checked against measurements."], "members": [{"member": "e⁻ + BH(OtBu) → BH + OtBu⁻ (X = H)", "ωB97M-V": 3.31, "PBE0-D3(BJ)": 3.7, "r²SCAN-D4": 3.77, "B2GP-PLYP-D3(BJ)": 3.47, "CCSD(T)": 3.18}, {"member": "e⁻ + BMe(OtBu) → BMe + OtBu⁻ (X = Me)", "ωB97M-V": 2.84, "PBE0-D3(BJ)": 3.23, "r²SCAN-D4": 3.25, "B2GP-PLYP-D3(BJ)": 3.03, "CCSD(T)": 2.79}, {"member": "e⁻ + BCl(OtBu) → BCl + OtBu⁻ (X = Cl)", "ωB97M-V": 2.34, "PBE0-D3(BJ)": 2.73, "r²SCAN-D4": 2.73, "B2GP-PLYP-D3(BJ)": 2.54, "CCSD(T)": 2.24}], "agreement": {"margin": 0.05, "all methods": {"on_each_member's_sign": {"agree": 3, "disagree": 0}, "on_each_pair's_order": {"agree": 3, "disagree": 0}}, "PBE0-D3(BJ) against ωB97M-V": {"on_each_member's_sign": {"agree": 3, "disagree": 0}, "on_each_pair's_order": {"agree": 3, "disagree": 0}, "mean_difference": 0.39, "mean_absolute_difference_as_percent_of_the_mean_size": 13.8, "mean_absolute_difference_in_changes_between_members_as_percent_of_their_mean_size": 0.0}, "r²SCAN-D4 against ωB97M-V": {"on_each_member's_sign": {"agree": 3, "disagree": 0}, "on_each_pair's_order": {"agree": 3, "disagree": 0}, "mean_difference": 0.42, "mean_absolute_difference_as_percent_of_the_mean_size": 14.8, "mean_absolute_difference_in_changes_between_members_as_percent_of_their_mean_size": 7.2}, "B2GP-PLYP-D3(BJ) against ωB97M-V": {"on_each_member's_sign": {"agree": 3, "disagree": 0}, "on_each_pair's_order": {"agree": 3, "disagree": 0}, "mean_difference": 0.183, "mean_absolute_difference_as_percent_of_the_mean_size": 6.5, "mean_absolute_difference_in_changes_between_members_as_percent_of_their_mean_size": 4.1}, "CCSD(T) against ωB97M-V": {"on_each_member's_sign": {"agree": 3, "disagree": 0}, "on_each_pair's_order": {"agree": 3, "disagree": 0}, "mean_difference": -0.0933, "mean_absolute_difference_as_percent_of_the_mean_size": 3.3, "mean_absolute_difference_in_changes_between_members_as_percent_of_their_mean_size": 8.2}}}, {"quantity": "the threshold at 0 K of dissociative ionisation, in eV", "methods_and_checks": ["A threshold is the least energy that an electron has to bring for the parts at rest, with no barrier or resonance calculated, and a negative one means that the step gives out energy. Single points in PySCF, in a triple-zeta basis with diffuse functions (quadruple zeta for CCSD(T)), on ωB97X-D3(BJ) structures, with a shared spin–orbit shift and, unless the value is vertical, zero-point energy. A member may never have been made. Each ion has the lowest form that any start reached. Other isomers weren't searched for, and may lie lower. The check that follows covers only the members that are marked as within it. On 16 measured thresholds of dissociative ionisation (of halomethanes, three hydrides and three carbonyls), ωB97M-V is off by a mean of 0.25 eV (2.1%), which passes the limit of 3% that was set beforehand, as do its trends."], "members": [{"member": "e⁻ + BH(OtBu) → BH⁺ + OtBu + 2 e⁻ (X = H)", "ωB97M-V": 14.83, "PBE0-D3(BJ)": 14.89, "r²SCAN-D4": 14.84, "B2GP-PLYP-D3(BJ)": 14.81, "CCSD(T)": 14.85}, {"member": "e⁻ + BMe(OtBu) → BMe⁺ + OtBu + 2 e⁻ (X = Me)", "ωB97M-V": 13.41, "PBE0-D3(BJ)": 13.42, "r²SCAN-D4": 13.31, "B2GP-PLYP-D3(BJ)": 13.47, "CCSD(T)": 13.54}, {"member": "e⁻ + BCl(OtBu) → BCl⁺ + OtBu + 2 e⁻ (X = Cl)", "ωB97M-V": 14.05, "PBE0-D3(BJ)": 14.09, "r²SCAN-D4": 13.98, "B2GP-PLYP-D3(BJ)": 14.1, "CCSD(T)": 14.12}], "agreement": {"margin": 0.05, "all methods": {"on_each_member's_sign": {"agree": 3, "disagree": 0}, "on_each_pair's_order": {"agree": 3, "disagree": 0}}, "PBE0-D3(BJ) against ωB97M-V": {"on_each_member's_sign": {"agree": 3, "disagree": 0}, "on_each_pair's_order": {"agree": 3, "disagree": 0}, "mean_difference": 0.0367, "mean_absolute_difference_as_percent_of_the_mean_size": 0.3, "mean_absolute_difference_in_changes_between_members_as_percent_of_their_mean_size": 3.5}, "r²SCAN-D4 against ωB97M-V": {"on_each_member's_sign": {"agree": 3, "disagree": 0}, "on_each_pair's_order": {"agree": 3, "disagree": 0}, "mean_difference": -0.0533, "mean_absolute_difference_as_percent_of_the_mean_size": 0.4, "mean_absolute_difference_in_changes_between_members_as_percent_of_their_mean_size": 7.7}, "B2GP-PLYP-D3(BJ) against ωB97M-V": {"on_each_member's_sign": {"agree": 3, "disagree": 0}, "on_each_pair's_order": {"agree": 3, "disagree": 0}, "mean_difference": 0.03, "mean_absolute_difference_as_percent_of_the_mean_size": 0.3, "mean_absolute_difference_in_changes_between_members_as_percent_of_their_mean_size": 5.6}, "CCSD(T) against ωB97M-V": {"on_each_member's_sign": {"agree": 3, "disagree": 0}, "on_each_pair's_order": {"agree": 3, "disagree": 0}, "mean_difference": 0.0733, "mean_absolute_difference_as_percent_of_the_mean_size": 0.5, "mean_absolute_difference_in_changes_between_members_as_percent_of_their_mean_size": 7.7}}}, {"quantity": "the threshold at 0 K of dissociative attachment, with the electron on what remains, in eV", "methods_and_checks": ["A threshold is the least energy that an electron has to bring for the parts at rest, with no barrier or resonance calculated, and a negative one means that the step gives out energy. Single points in PySCF, in a triple-zeta basis with diffuse functions (quadruple zeta for CCSD(T)), on ωB97X-D3(BJ) structures, with a shared spin–orbit shift and, unless the value is vertical, zero-point energy. A member may never have been made. Each ion has the lowest form that any start reached. Other isomers weren't searched for, and may lie lower. Thresholds of attachment aren't checked against measurements."], "members": [{"member": "e⁻ + BH(OtBu) → BH⁻ + OtBu (X = H)", "ωB97M-V": 4.95, "PBE0-D3(BJ)": 4.98, "r²SCAN-D4": 4.95, "B2GP-PLYP-D3(BJ)": 5.15, "CCSD(T)": 4.97}, {"member": "e⁻ + BCl(OtBu) → BCl⁻ + OtBu (X = Cl)", "ωB97M-V": 4.24, "PBE0-D3(BJ)": 4.27, "r²SCAN-D4": 4.24, "B2GP-PLYP-D3(BJ)": 4.43, "CCSD(T)": 4.25}], "agreement": {"margin": 0.05, "all methods": {"on_each_member's_sign": {"agree": 2, "disagree": 0}, "on_each_pair's_order": {"agree": 1, "disagree": 0}}, "PBE0-D3(BJ) against ωB97M-V": {"on_each_member's_sign": {"agree": 2, "disagree": 0}, "on_each_pair's_order": {"agree": 1, "disagree": 0}, "mean_difference": 0.03, "mean_absolute_difference_as_percent_of_the_mean_size": 0.7, "mean_absolute_difference_in_changes_between_members_as_percent_of_their_mean_size": 0.0}, "r²SCAN-D4 against ωB97M-V": {"on_each_member's_sign": {"agree": 2, "disagree": 0}, "on_each_pair's_order": {"agree": 1, "disagree": 0}, "mean_difference": 0.0, "mean_absolute_difference_as_percent_of_the_mean_size": 0.0, "mean_absolute_difference_in_changes_between_members_as_percent_of_their_mean_size": 0.0}, "B2GP-PLYP-D3(BJ) against ωB97M-V": {"on_each_member's_sign": {"agree": 2, "disagree": 0}, "on_each_pair's_order": {"agree": 1, "disagree": 0}, "mean_difference": 0.195, "mean_absolute_difference_as_percent_of_the_mean_size": 4.2, "mean_absolute_difference_in_changes_between_members_as_percent_of_their_mean_size": 1.4}, "CCSD(T) against ωB97M-V": {"on_each_member's_sign": {"agree": 2, "disagree": 0}, "on_each_pair's_order": {"agree": 1, "disagree": 0}, "mean_difference": 0.015, "mean_absolute_difference_as_percent_of_the_mean_size": 0.3, "mean_absolute_difference_in_changes_between_members_as_percent_of_their_mean_size": 1.4}}}]}